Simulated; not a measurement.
{"formula": "TiWN2", "space_group": "P4/mmm", "property": "surface energy and work function", "of": {"face": "(1 1 0)", "termination": "TiWN2, with TiWN2 at 2.14 Å beneath it as cut"}, "method": {"name": "r²SCAN on a slab", "program": "dft", "known_error": "In our r²SCAN tests, work functions were 0.2 eV too low on average and up to 0.7 (37 faces of 16 crystals), and five elements' mean surface energies within 21% of measurement; compounds' are untested."}, "notes": ["The surface stress is rough: in our test on one face of a metal, it went from 0.8 to 1.9 N/m with the mesh and the thickness.", "The slab is bare and stoichiometric. A learned potential (PET-OMat) chose its cut and starting positions, from which r²SCAN relaxed it, with its middle held. A reconstruction may have been missed, and no other thickness was tried.", "The values leave out spin–orbit coupling."], "caution": "Some of these results are doubtful; see the notes after them.", "values": {"surface_energy_J_per_m2": null, "work_function_eV": 3.27, "tensile_surface_stress_averaged_over_directions_N_per_m": 7.9, "outer_atoms_move_out_from_slab_middle_A": {"W": -0.15, "N": {"least": 0.11, "greatest": 0.25}, "Ti": -0.11}}, "structure": {"cell": {"a": 3.027, "c": 4.275}, "sites": [["Ti", "1a", 0, 0, 0], ["W", "1d", 0.5, 0.5, 0.5], ["N", "1b", 0, 0, 0.5], ["N", "1c", 0.5, 0.5, 0]], "relaxed_in": "r²SCAN", "starting_structure": "an ordered model of a disordered alloy, made by putting other elements into a structure from the Materials Project or the Crystallography Open Database and relaxing it with the learned potential PET-OMat", "slab": {"atoms": 28, "thickness_A": 15.0, "surface_cell": {"a": 4.28, "b": 4.27, "gamma": 90.0}}}, "ground_state": {"method": "r²SCAN", "program": "dft", "energy_above_hull_meV_per_atom": 317, "magnetic_order": "none"}, "notes_on_the_results": {"notes": ["Relaxed in a learned potential, the crystal would itself distort in this face's cell. That may have lowered the surface energy by up to 0.68 J/m², so it isn't given as a value. The slab's free planes may have distorted too, so its other values are less sure.", "The cut breaks 21.9 Ti–W (3.02 Å), 10.9 Ti–N (2.14 Å), 10.9 Ti–Ti (3.03 Å), 10.9 W–N (2.14 Å) and 10.9 W–W (3.03 Å) bonds per nm², for the two new faces together."]}, "run_times": {"this_property": ["The learned potential PET-OMat, first guess at the structure, which DFT may not use (4 atoms): 7 s on 4 vCPUs (Intel Xeon).", "The learned potential PET-OMat, screening and relaxations of candidate slabs, 3 runs (at most 112 atoms): from 44 s (1 face) to 2.2 min (12 faces) on 16 vCPUs, summing to 3.8 min.", "r²SCAN relaxation in a fixed cell, 3 runs (cell with vacuum, 6 steps): from 10 s (16 atoms, 144 k-points) to 34 s (40 atoms, 54 k-points) on 16 vCPUs (AMD EPYC), summing to 71 s.", "r²SCAN single point, 3 runs: from 9 s (8 atoms, 2,574 k-points) to 22 s (40 atoms, 117 k-points, cell with vacuum) on 16 vCPUs (AMD EPYC), summing to 49 s.", "r²SCAN single point, 3 runs: from 8 s (4 atoms, 5,184 k-points) to 21 s (4 atoms, 5,239 k-points) on 4 vCPUs (AMD EPYC), summing to 47 s.", "Together these used 96 vCPU-minutes.", "These runs were for 3 cuts of its faces together."]}}